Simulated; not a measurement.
{"formula": "Ti2Ta3B6", "space_group": "Cmmm", "property": "orbital make-up of the electronic states", "method": {"name": "r²SCAN, with Löwdin's projections of the states", "program": "our DFT code", "known_error": "In our tests on 61 crystals, our DFT code and VASP agreed within 0.05 eV on a centre and 1 point on a share nine times in ten, but another choice of orbitals often changes a share by 10 to 60% of itself, and typically moves a centre by 0.1 eV, or by 0.3 for an early metal's d and 0.7 for a metal's p."}, "notes": ["Our DFT code projects the states on free atoms' orbitals, made orthogonal by Löwdin's method, and our own script averages over energy, so counts and shares are approximate.", "A shell's centre is the mean energy of the middle 80% of its filled states, over all its element's atoms, and its marks are the means around their 10% and 90% points. Its count includes its share of the bonds, so a formally empty shell has one too.", "Energies are from the Fermi level, and states are counted down to −17 eV. A shell may have gaps between its marks, so its centre is a mean and needn't be a level. Weight in a distant band can pull a mark far out, and the centre too.", "Densities of states are of both spins, and are converged to about 5%, except beside narrow peaks and in dips. Those at the Fermi level are averaged over about 0.1 eV, so beside a steep edge they take in its tail.", "The rest of the states lies in shells that aren't named, such as most elements' outer s, or in no orbital, as between the atoms. Most metals' empty p shells aren't projected on, so their neighbours' counts and shares take in part of that weight.", "These states are calculated without spin–orbit coupling, which would split Ta 5d."], "structure": {"cell": {"a": 3.1, "b": 22.484, "c": 3.272}, "sites": [["Ti", "4i", 0, 0.3043, 0], ["Ta", "2c", 0.5, 0, 0.5], ["Ta", "4j", 0, 0.116, 0.5], ["B", "4i", 0, 0.0403, 0], ["B", "4i", 0, 0.4165, 0], ["B", "4j", 0, 0.2282, 0.5]], "relaxed_in": "r²SCAN", "starting_structure": "a calculated one from the Open Quantum Materials Database"}, "values": {"filled_shells": {"Ti 3d": {"electrons_per_atom": 2.8, "centre_eV": -2.01, "lower_mark_eV": -5.7, "upper_mark_eV": -0.5}, "Ta 5d": {"electrons_per_atom": 3.9, "centre_eV": -3.49, "lower_mark_eV": -8.4, "upper_mark_eV": -0.8}, "B 2p": {"electrons_per_atom": 2.6, "centre_eV": -4.74, "lower_mark_eV": -9.4, "upper_mark_eV": -1.8}}, "states_at_the_fermi_level_per_eV_per_atom": 0.21, "mean_states_per_eV_per_atom_in_ranges_from_the_fermi_level": {"−1.5 to 0 eV": 0.4, "−0.3 to 0 eV": 0.24, "0 to 0.3 eV": 0.15, "0 to 1.5 eV": 0.26}, "shares_at_the_fermi_level_percent": {"Ta 5d": 43, "Ti 3d": 40, "B 2p": 13, "the rest": 4}, "states_at_the_fermi_level_per_eV_per_atom_of_its_element": {"Ti 3d": 0.46, "Ta 5d": 0.33, "B 2p": 0.048}}, "ground_state": {"method": "r²SCAN", "program": "our DFT code", "energy_above_hull_meV_per_atom": 64, "magnetic_order": "none"}, "notes_on_the_results": {"notes": ["Within 1.5 eV of the Fermi level the density of states, per eV and atom and averaged over about 0.1 eV, is highest (0.69) at −1.10 eV. It stays above half of that from −1.63 to −0.58 eV, which reaches beyond those 1.5 eV. Within 1.5 eV of the Fermi level it is lowest (0.13) at +0.25 eV.", "The remaining notes are on the crystal's structure and ground state.", "Another structure of this formula, one from OQMD in space group Cmmm too but with its atoms arranged differently, lies 38 meV per atom below the crystal."]}, "run_times": {"this_property": ["Our DFT code, r²SCAN single point with density of states (11 atoms, 1,584 k-points, 8,820-point k-mesh for the density of states): 54 s on 16 vCPUs (AMD EPYC)."]}}